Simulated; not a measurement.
{"material": "amorphous Ge₀.₆Al₀.₄O₁.₃₁N₀.₃₃ on Si", "family": "amorphous insulators on silicon, germanium and other cubic channels", "design": {"channel": "Si", "host": "Ge", "guest": "Al", "share": 0.4, "nitrogen": 0.2}, "what": "one cell of amorphous Ge₀.₆Al₀.₄O₁.₃₁N₀.₃₃", "formula": "Al18Ge27N14O60", "method": "Quenched from the melt with the learned potential PET-MAD, which also gave the vibrations, and relaxed with its cell in r²SCAN (our DFT code). The gap with vibrations is from one snapshot, so its difference from the gap at rest is noisy. A gap is at Γ. It passes over one filled level for every 20 anions, and up to as many empty ones that are spread over fewer than ten atoms. The optical permittivity is from r²SCAN in VASP.", "check_against_measurements": {"summary": "This method failed its check, against internal photoemission from one group on 12 channels and photoemission from seven groups on silicon. Between channels, a change in the insulator's conduction edge over the channel's valence edge was 0.68 eV off (root mean square), where 0.5 was allowed and predicting no change gives 0.70. A change of insulator was 0.69 eV off for electrons, against 0.64, and 0.87 for holes, against 0.92. Without silica, both were about twice as far off as predicting no change. Against internal photoemission, the conduction edges of insulators other than silica lay 0.5 eV too low on silicon, on average, and 0.5 eV too high on germanium. Barriers for holes were 0.7 eV too high on average, and Al₂O₃'s and HfO₂'s on silicon 0.9 to 2.3 eV too high. Nine of the alloy channels weren't compared, SiGe among them. The channel's gap, which the barrier for electrons subtracts, is unchecked, as are the density, the permittivity and the bonds.", "properties": {}}, "caveats": ["By our own rule, a cell is partly crystallised if its cations' strongest Bragg peak is over half a perfect crystal's. Glassy ones have 0.15 to 0.4 of it, and some lie between.", "The hybrid's gaps of these glasses can miss those of real films by about 2 eV either way. Silica's is 9.9 eV against a measured 8.9 (Afanas'ev and Stesmans, 2000)."], "quench_ps": 14.4, "partly_crystallised": false, "density_g_cm3": 3.64, "optical_permittivity_zz": 3.035, "gap_ev": {"r2scan": 3.017, "hse06": 4.104, "dielectric_dependent_pbe0": 5.616, "dielectric_dependent_pbe0_with_vibrations": 5.514}, "cations": {"Al": {"anions_around": 4.278, "median_bond_angstrom": 1.797}, "Ge": {"anions_around": 4.0, "median_bond_angstrom": 1.781}}, "largest_force_left_ev_angstrom": 0.015, "structure_from_learned_potential": {"lattice_angstrom": [[11.81, 0.0, 0.0], [0.0, 11.81, 0.0], [0.0, 0.0, 11.81]], "sites_fractional": [["N", 0.7309, 0.6004, 0.3097], ["O", 0.912, 0.1032, 0.9978], ["N", 0.3651, 0.3545, 0.1965], ["O", 0.6075, 0.4229, 0.1329], ["O", 0.7325, 0.5166, 0.5432], ["O", 0.0243, 0.9979, 0.4726], ["O", 0.1052, 0.7683, 0.5285], ["Ge", 0.1294, 0.2271, 0.4907], ["O", 0.5271, 0.3073, 0.3267], ["O", 0.1587, 0.0427, 0.0561], ["O", 0.9854, 0.2357, 0.4998], ["N", 0.5568, 0.6804, 0.1493], ["O", 0.0174, 0.3494, 0.3065], ["N", 0.3559, 0.5758, 0.0833], ["Ge", 0.0857, 0.4032, 0.9163], ["O", 0.4646, 0.7627, 0.9465], ["Ge", 0.6525, 0.5624, 0.1853], ["Ge", 0.407, 0.6305, 0.9551], ["O", 0.1089, 0.5688, 0.3951], ["Ge", 0.5823, 0.0286, 0.7131], ["O", 0.5694, 0.3292, 0.5604], ["Ge", 0.2931, 0.4237, 0.8252], ["Ge", 0.5215, 0.2296, 0.4611], ["Al", 0.8656, 0.5659, 0.9854], ["Ge", 0.3231, 0.0759, 0.4047], ["O", 0.1843, 0.1645, 0.6187], ["Al", 0.5597, 0.8016, 0.0616], ["O", 0.7979, 0.2162, 0.3172], ["O", 0.4992, 0.665, 0.6454], ["Al", 0.2249, 0.7993, 0.2335], ["Al", 0.8807, 0.2451, 0.9871], ["Al", 0.0592, 0.4877, 0.2831], ["O", 0.2599, 0.563, 0.625], ["O", 0.1356, 0.9002, 0.2893], ["Ge", 0.0098, 0.0539, 0.0896], ["Ge", 0.9285, 0.2461, 0.2501], ["Al", 0.0973, 0.0968, 0.7253], ["O", 0.8162, 0.5159, 0.8591], ["O", 0.3409, 0.0326, 0.7143], ["N", 0.3686, 0.5633, 0.8275], ["Ge", 0.7537, 0.1357, 0.4312], ["O", 0.2099, 0.8983, 0.9033], ["Al", 0.3637, 0.6534, 0.6954], ["N", 0.1836, 0.136, 0.3766], ["O", 0.8908, 0.3024, 0.1211], ["Al", 0.1848, 0.8318, 0.7717], ["O", 0.6427, 0.3894, 0.7393], ["O", 0.8528, 0.9004, 0.907], ["N", 0.6899, 0.7718, 0.5309], ["Ge", 0.2806, 0.4402, 0.102], ["Ge", 0.7753, 0.9014, 0.5508], ["O", 0.5257, 0.9337, 0.1177], ["Al", 0.5224, 0.2997, 0.7256], ["Al", 0.3622, 0.9208, 0.6214], ["O", 0.9591, 0.1313, 0.7083], ["O", 0.5204, 0.1552, 0.6738], ["N", 0.2365, 0.379, 0.9663], ["O", 0.3815, 0.0697, 0.9992], ["Ge", 0.7737, 0.3844, 0.8166], ["O", 0.1111, 0.9397, 0.6919], ["O", 0.0158, 0.5124, 0.9933], ["Al", 0.2433, 0.0509, 0.9289], ["Ge", 0.8706, 0.8243, 0.0409], ["O", 0.1278, 0.6973, 0.7862], ["O", 0.0066, 0.5741, 0.611], ["O", 0.0064, 0.9041, 0.0636], ["O", 0.387, 0.0661, 0.2671], ["Ge", 0.5147, 0.3133, 0.166], ["Al", 0.8589, 0.6777, 0.2616], ["O", 0.4913, 0.2522, 0.8705], ["O", 0.3301, 0.7195, 0.2901], ["O", 0.7691, 0.2282, 0.5493], ["O", 0.7151, 0.9965, 0.6552], ["O", 0.8449, 0.3581, 0.6853], ["Ge", 0.2964, 0.4166, 0.5765], ["O", 0.1576, 0.4997, 0.1662], ["Al", 0.9034, 0.2323, 0.6229], ["O", 0.9848, 0.3035, 0.8995], ["Ge", 0.5965, 0.7713, 0.6506], ["O", 0.1771, 0.138, 0.8392], ["O", 0.9416, 0.6971, 0.0008], ["Ge", 0.7514, 0.6348, 0.4579], ["O", 0.607, 0.1143, 0.4281], ["O", 0.8009, 0.9951, 0.438], ["O", 0.6955, 0.8208, 0.0087], ["Ge", 0.0211, 0.6495, 0.4804], ["O", 0.899, 0.8624, 0.6217], ["Ge", 0.7067, 0.8975, 0.8806], ["O", 0.2931, 0.8869, 0.1256], ["N", 0.603, 0.0219, 0.8685], ["Al", 0.7118, 0.3805, 0.5931], ["N", 0.8915, 0.6968, 0.4202], ["Ge", 0.5221, 0.136, 0.9528], ["O", 0.7571, 0.2763, 0.9125], ["O", 0.4843, 0.5404, 0.3012], ["N", 0.1434, 0.4458, 0.7784], ["N", 0.9898, 0.0989, 0.2343], ["O", 0.3899, 0.4431, 0.4729], ["O", 0.3093, 0.796, 0.6918], ["O", 0.1757, 0.3668, 0.5102], ["Ge", 0.4261, 0.6409, 0.2128], ["Al", 0.06, 0.621, 0.0926], ["Ge", 0.1179, 0.5756, 0.7042], ["Al", 0.3359, 0.1675, 0.651], ["O", 0.327, 0.9475, 0.4806], ["Al", 0.4178, 0.4169, 0.3351], ["O", 0.5127, 0.9059, 0.6471], ["N", 0.3585, 0.3364, 0.7033], ["Ge", 0.0807, 0.0276, 0.3377], ["O", 0.9739, 0.5927, 0.2115], ["O", 0.8448, 0.8049, 0.1843], ["O", 0.7677, 0.5771, 0.0908], ["Ge", 0.3968, 0.9938, 0.1399], ["Al", 0.1566, 0.8783, 0.0437], ["O", 0.5502, 0.1865, 0.0932], ["N", 0.3813, 0.1856, 0.4958], ["Ge", 0.033, 0.8898, 0.5695], ["O", 0.1502, 0.7394, 0.1113], ["O", 0.6658, 0.7948, 0.7801]]}, "structure_after_r2scan": {"lattice_angstrom": [[12.12, 0.207, 0.032], [0.207, 11.462, -0.269], [0.032, -0.269, 11.84]], "sites_fractional": [["N", 0.7379, 0.6015, 0.3058], ["O", 0.9133, 0.1056, 0.001], ["N", 0.3683, 0.358, 0.1969], ["O", 0.6126, 0.4156, 0.1393], ["O", 0.7292, 0.5055, 0.5343], ["O", 0.0159, 0.004, 0.4715], ["O", 0.0998, 0.7728, 0.5306], ["Ge", 0.1291, 0.2321, 0.4972], ["O", 0.5236, 0.3055, 0.3278], ["O", 0.1541, 0.0481, 0.0564], ["O", 0.9888, 0.2501, 0.5034], ["N", 0.5604, 0.6744, 0.1498], ["O", 0.0094, 0.3583, 0.3094], ["N", 0.3611, 0.574, 0.0852], ["Ge", 0.0903, 0.3952, 0.9137], ["O", 0.4698, 0.757, 0.9478], ["Ge", 0.6627, 0.5592, 0.1823], ["Ge", 0.4072, 0.6274, 0.9577], ["O", 0.1127, 0.573, 0.391], ["Ge", 0.5803, 0.0222, 0.714], ["O", 0.5695, 0.3226, 0.5639], ["Ge", 0.292, 0.4223, 0.8253], ["Ge", 0.5192, 0.226, 0.4582], ["Al", 0.8692, 0.5657, 0.9827], ["Ge", 0.3211, 0.0725, 0.4046], ["O", 0.1878, 0.1724, 0.6225], ["Al", 0.5619, 0.7952, 0.0623], ["O", 0.7962, 0.2149, 0.3198], ["O", 0.5023, 0.655, 0.6519], ["Al", 0.2267, 0.7986, 0.2233], ["Al", 0.8823, 0.2519, 0.9893], ["Al", 0.0601, 0.4918, 0.2785], ["O", 0.2608, 0.5615, 0.6304], ["O", 0.1332, 0.8977, 0.2849], ["Ge", 0.0097, 0.0591, 0.0921], ["Ge", 0.9219, 0.253, 0.255], ["Al", 0.102, 0.1082, 0.7272], ["O", 0.8136, 0.5244, 0.8556], ["O", 0.339, 0.0333, 0.7128], ["N", 0.3663, 0.5617, 0.8284], ["Ge", 0.752, 0.1267, 0.4258], ["O", 0.2101, 0.9021, 0.8988], ["Al", 0.3674, 0.6492, 0.6974], ["N", 0.1819, 0.1326, 0.3835], ["O", 0.8856, 0.3088, 0.1271], ["Al", 0.1855, 0.8356, 0.7644], ["O", 0.6399, 0.388, 0.7423], ["O", 0.8425, 0.9062, 0.9167], ["N", 0.6923, 0.7623, 0.5344], ["Ge", 0.283, 0.4403, 0.1012], ["Ge", 0.7745, 0.894, 0.5511], ["O", 0.5198, 0.933, 0.1151], ["Al", 0.5215, 0.2995, 0.7271], ["Al", 0.3644, 0.916, 0.6186], ["O", 0.966, 0.1341, 0.7018], ["O", 0.5151, 0.1501, 0.6752], ["N", 0.2387, 0.3777, 0.9639], ["O", 0.3754, 0.0737, 0.9993], ["Ge", 0.7689, 0.3889, 0.8168], ["O", 0.1116, 0.947, 0.6906], ["O", 0.0164, 0.5098, 0.9908], ["Al", 0.239, 0.0576, 0.9316], ["Ge", 0.8718, 0.8312, 0.0455], ["O", 0.1267, 0.7031, 0.7848], ["O", 0.0133, 0.5712, 0.6088], ["O", 0.0077, 0.9045, 0.0618], ["O", 0.3805, 0.0658, 0.2659], ["Ge", 0.5157, 0.3135, 0.1698], ["Al", 0.8604, 0.6843, 0.2654], ["O", 0.4897, 0.2578, 0.8736], ["O", 0.3349, 0.73, 0.2847], ["O", 0.7722, 0.2202, 0.547], ["O", 0.7093, 0.9975, 0.6512], ["O", 0.8374, 0.3585, 0.6852], ["Ge", 0.3005, 0.4119, 0.5765], ["O", 0.157, 0.4984, 0.1625], ["Al", 0.9034, 0.2321, 0.619], ["O", 0.988, 0.2991, 0.9026], ["Ge", 0.5983, 0.7605, 0.6517], ["O", 0.1762, 0.149, 0.8442], ["O", 0.9404, 0.6983, 0.0021], ["Ge", 0.7559, 0.6255, 0.4558], ["O", 0.6092, 0.1092, 0.4196], ["O", 0.7974, 0.9804, 0.4338], ["O", 0.6932, 0.8133, 0.0102], ["Ge", 0.0222, 0.6501, 0.4823], ["O", 0.8977, 0.8701, 0.6248], ["Ge", 0.7009, 0.8933, 0.8881], ["O", 0.2894, 0.8874, 0.1175], ["N", 0.5978, 0.0193, 0.8688], ["Al", 0.7081, 0.373, 0.5935], ["N", 0.8912, 0.692, 0.4254], ["Ge", 0.515, 0.1363, 0.9517], ["O", 0.7626, 0.2839, 0.9144], ["O", 0.4827, 0.5464, 0.311], ["N", 0.1455, 0.4428, 0.7789], ["N", 0.9907, 0.104, 0.2383], ["O", 0.3938, 0.4439, 0.4784], ["O", 0.31, 0.7943, 0.6883], ["O", 0.1816, 0.3721, 0.5079], ["Ge", 0.4333, 0.641, 0.214], ["Al", 0.0585, 0.6228, 0.0898], ["Ge", 0.1201, 0.5738, 0.7038], ["Al", 0.3395, 0.1677, 0.6497], ["O", 0.3315, 0.9428, 0.4787], ["Al", 0.4169, 0.4226, 0.3383], ["O", 0.5117, 0.8978, 0.6471], ["N", 0.3608, 0.3344, 0.702], ["Ge", 0.0783, 0.0293, 0.3398], ["O", 0.977, 0.6012, 0.21], ["O", 0.844, 0.8133, 0.1877], ["O", 0.772, 0.5683, 0.0863], ["Ge", 0.3913, 0.9932, 0.1348], ["Al", 0.1561, 0.8788, 0.0368], ["O", 0.5489, 0.182, 0.0917], ["N", 0.3831, 0.1843, 0.495], ["Ge", 0.0267, 0.9006, 0.5727], ["O", 0.1533, 0.7366, 0.1008], ["O", 0.6697, 0.7919, 0.7779]]}, "run_times": ["r²SCAN and HSE06 on the channel's crystal in our DFT code (8 atoms): 26 s on 16 vCPUs (Intel Xeon).", "melt, quench and vibrations of the glass with PET-MAD, 6 runs (119 atoms): 2,184 to 2,567 s each on 4 vCPUs (AMD EPYC).", "r²SCAN relaxation of the glass in our DFT code, 6 runs (119 atoms): 237 to 521 s each on 16 vCPUs (Intel Xeon).", "levels of the glass in our DFT code, once with HSE06 and twice with dielectric-dependent PBE0, 6 runs (119 atoms): 256 to 928 s each on 16 vCPUs (AMD EPYC, Intel Xeon).", "melt and quench of the insulator on the channel with PET-MAD, 10 runs (234 atoms): 526 to 2,603 s each on 16 vCPUs (AMD EPYC, Intel Xeon).", "r²SCAN relaxation of the stack in our DFT code, 10 runs (234 atoms): 200 to 549 s each on 16 vCPUs (AMD EPYC, Intel Xeon)."]}